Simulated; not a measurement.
{"formula": "Cu2Zn6Al", "space_group": "C2/m", "property": "plasma frequency and Fermi velocity", "method": {"name": "r²SCAN", "program": "The DFT code and BoltzTraP2 26.3.1", "known_error": "In our tests on 28 metals, its plasma frequencies missed the measured ones by 13% in the median and were mostly too high, most of all in the magnets Fe and FeSn, at 1.7 and 2.6 times the measured."}, "notes": ["BoltzTraP2 interpolated the bands from 3596 irreducible k-points. The sums over the Fermi surface are at 300 K, without spin–orbit coupling. The plasma frequency is Drude's, unscreened. All electrons are taken to have one mean free path λ, which isn't calculated. Correlations that make electrons heavier are left out."], "structure": {"cell": {"a": 11.552, "b": 2.639, "c": 9.005, "beta": 114.01}, "sites": [["Cu", "4i", 0.3661, 0, 0.756], ["Zn", "4i", 0.0215, 0, 0.6745], ["Zn", "4i", 0.2744, 0, 0.1309], ["Zn", "4i", 0.3288, 0, 0.4474], ["Al", "2a", 0, 0, 0]], "relaxed_in": "r²SCAN", "starting_structure": "a calculated one from the Alexandria database"}, "values": {"plasma_frequency_eV": 7.78, "rms_fermi_velocity_1e5_m_per_s": 12.0, "resistivity_times_mean_free_path_1e-16_ohm_m2": 10.3, "lowest_plasma_frequency_eV": 7.32, "highest_plasma_frequency_eV": 8.31, "resistivity_times_mean_free_path_along_best_axis_1e-16_ohm_m2": 9.35, "resistivity_times_mean_free_path_along_worst_axis_1e-16_ohm_m2": 11.0}, "ground_state": {"method": "r²SCAN", "program": "dft", "energy_above_hull_meV_per_atom": 53, "magnetic_order": "none"}, "notes_on_the_results": {"notes": ["The plasma frequency is 8.31 eV at 7° from the normal to the bc plane, 7.69 at 7° from c and 7.32 along b, with a root mean square of 7.78. On their own k-mesh, these sums have 0.23 states per eV and atom at the Fermi level.", "The resistivity times λ is 9.35 × 10⁻¹⁶ Ω m² at 8° from the normal to the bc plane, 10.7 at 8° from c and 11.0 along b, with a harmonic mean of 10.3."]}, "run_times": {"this_property": ["r²SCAN single point with band energies, 8 runs (9 atoms, 400 k-points): from 10 s (bands at 163 k-points) to 31 s (bands at 1,798 k-points) on 16 vCPUs (AMD EPYC), summing to 2.5 min.", "BoltzTraP2, band interpolation and Boltzmann transport, 3 runs (9 atoms): from 13 s (5 bands, 163 irreducible k-points) to 24 s (6 bands, 1,180 irreducible k-points) on 4 vCPUs (AMD EPYC), summing to 61 s.", "BoltzTraP2, band interpolation and Boltzmann transport (9 atoms, 6 bands, 3,596 irreducible k-points): 46 s on 32 vCPUs (AMD EPYC).", "Together these used 68 vCPU-minutes."]}}